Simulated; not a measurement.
{"formula": "CuZn2AlS4", "space_group": "I-42m", "property": "phonon spectrum", "method": {"name": "harmonic phonons by finite displacements in r²SCAN", "program": "The DFT code for the forces and phonopy 4.13 for the interpolation, with our own scripts for the force constants and sums", "known_error": "In our tests of r²SCAN on insulators without moments, the highest optical frequency at Γ, without any longitudinal shift, was typically 1.3% from the measured one (91 crystals) and the entropy at 298 K 1.2% (62), with nine in ten within about 6 and 4%, but one soft polar mode was 30% too low."}, "notes": ["The force constants are from frozen waves at 4 distinct wavevectors, on a superlattice that is at least 10 Å across.", "The LO–TO splitting is from Born charges and ε∞ found by perturbation theory with r²SCAN.", "The optical frequencies at Γ are without the shift of the longitudinal modes.", "The sums over the modes are given whether or not the crystal survives to each temperature, and leave out anharmonicity and thermal expansion.", "An instability between the calculated wavevectors could be missed, as could a weak one to a uniform strain.", "The Debye temperature is that of a Debye spectrum with the same mean frequency, and can lie far from the usual one, which rests on the sound waves.", "The dispersion's lines are in the reciprocal axes of the conventional cell, and run from Γ up to the wave that doubles the primitive cell. A point with * is interpolated, which is least sure for the lowest branches, and can make a real mode imaginary. At ζ = 0 the longitudinal modes have their shift for that direction.", "Wavevectors q are in the reciprocal axes of the conventional cell.", "The remaining notes are on the crystal's structure and ground state.", "r²SCAN puts Cu's and Ag's filled d levels too high, so such a compound's gap is typically 0.6 to 1.1 eV too narrow, and can close."], "values": {"has_imaginary_modes": false, "highest_frequency_cm-1": 468, "optical_frequencies_at_gamma_cm-1": [87, 87, 103, 111, 136, 136, 188, 188, 243, 270, 294, 294, 299, 300, 300, 303, 342, 355, 432, 432, 435], "highest_longitudinal_frequency_at_gamma_cm-1": 468, "frequencies_at_zone_boundary_cm-1": {"q = (1/2, 1/2, 0)": [69, 71, 76, 77, 80, 89, 119, 123, 164, 185, 201, 231, 273, 276, 281, 286, 296, 303, 334, 342, 362, 440, 443, 443], "q = (1/2, 0, 1/2)": [75, 78, 88, 91, 97, 110, 123, 124, 146, 192, 203, 219, 270, 282, 285, 289, 304, 310, 328, 337, 354, 427, 448, 458], "q = (0, 0, 1)": [76, 76, 80, 80, 90, 96, 113, 113, 149, 195, 204, 204, 274, 287, 287, 302, 302, 312, 318, 330, 365, 439, 439, 465]}, "dispersion_cm-1": {"(ζ, 0, 0)": {"ζ = 0": [0, 0, 0, 87, 87, 103, 111, 136, 137, 188, 193, 243, 270, 294, 294, 299, 300, 303, 324, 342, 355, 432, 436, 465], "ζ = 1/4*": [51, 54, 77, 88, 90, 100, 112, 133, 133, 192, 195, 236, 270, 287, 291, 295, 302, 304, 329, 340, 354, 429, 440, 463], "ζ = 1/2*": [77, 80, 82, 89, 101, 116, 117, 124, 140, 198, 200, 219, 270, 282, 286, 290, 303, 308, 326, 339, 354, 428, 448, 457], "ζ = 3/4*": [78, 79, 84, 92, 93, 102, 111, 120, 152, 199, 202, 205, 271, 286, 289, 296, 302, 312, 317, 335, 360, 436, 447, 456], "ζ = 1": [76, 76, 80, 80, 90, 96, 113, 113, 149, 195, 204, 204, 274, 287, 287, 302, 302, 312, 318, 330, 365, 439, 439, 465]}, "(ζ, ζ, 0)": {"ζ = 0": [0, 0, 0, 87, 87, 103, 111, 136, 137, 188, 193, 243, 270, 294, 294, 299, 300, 303, 324, 342, 355, 432, 436, 465], "ζ = 1/8*": [29, 41, 61, 86, 91, 101, 112, 131, 138, 190, 194, 240, 271, 291, 291, 298, 300, 303, 329, 341, 354, 433, 434, 464], "ζ = 1/4*": [52, 73, 81, 89, 96, 107, 115, 117, 139, 193, 194, 234, 273, 283, 283, 296, 299, 301, 337, 339, 354, 432, 438, 460], "ζ = 3/8*": [68, 73, 81, 83, 85, 98, 114, 125, 153, 189, 199, 231, 274, 278, 280, 290, 298, 301, 336, 341, 358, 435, 442, 450], "ζ = 1/2": [69, 71, 76, 77, 80, 89, 119, 123, 164, 185, 201, 231, 273, 276, 281, 286, 296, 303, 334, 342, 362, 440, 443, 443]}, "(0, 0, ζ)": {"ζ = 0": [0, 0, 0, 87, 87, 103, 112, 136, 136, 188, 188, 247, 294, 294, 298, 299, 300, 300, 303, 342, 355, 432, 432, 468], "ζ = 1/4*": [26, 26, 43, 87, 87, 102, 112, 133, 133, 191, 191, 242, 290, 293, 293, 301, 301, 304, 307, 341, 357, 433, 433, 468], "ζ = 1/2*": [50, 50, 79, 85, 85, 97, 115, 125, 125, 197, 197, 228, 282, 290, 290, 302, 302, 306, 313, 337, 361, 435, 435, 467], "ζ = 3/4*": [68, 68, 83, 83, 92, 94, 117, 117, 133, 202, 202, 208, 276, 288, 288, 302, 302, 310, 317, 332, 364, 438, 438, 465], "ζ = 1": [76, 76, 80, 80, 90, 96, 113, 113, 149, 195, 204, 204, 274, 287, 287, 302, 302, 312, 318, 330, 365, 439, 439, 465]}}, "density_of_states": {"bin_width_cm-1": 25, "percent_of_modes": [0, 1, 5, 16, 11, 3, 2, 6, 5, 2, 4, 14, 8, 7, 4, 0, 0, 9, 4]}, "mean_frequency_cm-1": 233, "mean_frequency_by_element_cm-1": {"Cu": 114, "Zn": 149, "Al": 332, "S": 280}, "debye_temperature_of_the_mean_frequency_K": 447, "widest_gap_cm-1": 62, "branch_groups": [{"branches": 9, "range_cm-1": [0, 166], "kinetic_energy_percent": {"Zn": 48, "Cu": 28, "S": 19}}, {"branches": 3, "range_cm-1": [185, 247], "kinetic_energy_percent": {"S": 43, "Al": 24, "Zn": 21, "Cu": 12}}, {"branches": 8, "range_cm-1": [270, 342], "kinetic_energy_percent": {"S": 85, "Zn": 12}}, {"branches": 1, "range_cm-1": [354, 365], "kinetic_energy_percent": {"S": 95}}, {"branches": 3, "range_cm-1": [427, 468], "kinetic_energy_percent": {"Al": 58, "S": 42}}], "zero_point_energy_meV_per_atom": 43.4, "vibrational_free_energy_meV_per_atom": {"50 K": 43, "100 K": 40, "200 K": 25, "298 K": 1, "600 K": -114, "1000 K": -325}, "vibrational_entropy_J_per_K_mol_atoms": {"50 K": 2.7, "100 K": 8.6, "200 K": 19.5, "298 K": 27.8, "600 K": 44.1, "1000 K": 56.6}, "isochoric_heat_capacity_J_per_K_mol_atoms": {"50 K": 5.5, "100 K": 12.0, "200 K": 19.3, "298 K": 22.0, "600 K": 24.1, "1000 K": 24.6}, "isochoric_specific_heat_at_298_K_J_per_g_K": 0.504, "mean_on_site_force_constant_N_per_m": {"Cu": 61, "Zn": 111, "Al": 205, "S": 167}, "rms_displacement_along_one_axis_at_298_K_Å": {"Cu": 0.119, "Zn": 0.101, "Al": 0.087, "S": 0.088}, "rms_displacement_along_one_axis_at_0_K_Å": {"Cu": 0.053, "Zn": 0.047, "Al": 0.051, "S": 0.049}, "rms_displacement_by_axis_at_298_K_Å": {"Cu": {"c": 0.118, "perpendicular to c": 0.119}, "Zn": {"c": 0.101, "perpendicular to c": 0.101}, "Al": {"c": 0.085, "perpendicular to c": 0.089}, "S": {"c": 0.088, "perpendicular to c": 0.088}}}, "structure": {"cell": {"a": 5.343, "c": 10.63}, "sites": [["Cu", "2a", 0, 0, 0], ["Zn", "4d", 0, 0.5, 0.25], ["Al", "2b", 0, 0, 0.5], ["S", "8i", 0.2463, 0.2463, 0.3786]], "relaxed_in": "r²SCAN", "starting_structure": "a calculated one, made by putting other elements into a structure from the Materials Project or the Crystallography Open Database and relaxing it with the learned potential PET-OMat"}, "ground_state": {"method": "r²SCAN", "program": "dft", "energy_above_hull_meV_per_atom": 1, "magnetic_order": "none"}, "notes_on_the_results": {"notes": ["The zone's boundary is listed only where a wave doubles the cell. The softest mode there has 40% of its kinetic energy on Zn, 36% on Cu and 23% on S. Cu moves furthest."]}, "run_times": {"this_property": ["r²SCAN single point, 11 runs (8 atoms, 128 k-points): 12 to 20 s each on 4 vCPUs (AMD EPYC), summing to 3.0 min.", "r²SCAN single point, 24 runs (16 atoms, 64 k-points): 7 to 14 s each on 16 vCPUs (AMD EPYC), summing to 4.1 min.", "r²SCAN DFPT permittivity and Born charges with their ground state (8 atoms, 5×5×5 k-mesh, further k-points of its own for the field's response): 48 s on 4 vCPUs (Intel Xeon Platinum 8259CL).", "phonopy, phonon spectrum and thermal properties from given force constants (8 atoms): 3 s on 4 vCPUs (AMD EPYC).", "phonopy, phonon density of states from given force constants (8 atoms): 2 s on 4 vCPUs (AMD EPYC).", "phonopy, phonon dispersion from given force constants (8 atoms): 2 s on 4 vCPUs (AMD EPYC).", "Together these used 81 vCPU-minutes."]}}